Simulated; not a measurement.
{"formula": "Ba3CaNi", "space_group": "Pm-3m", "property": "optical response and colour of a metal", "method": {"name": "r²SCAN", "program": "dft", "known_error": "In our tests on 21 metals, its reflectance near 633 nm missed the measured one by 4 percentage points in the median, but by 19 to 28 in copper, TiN and AuAl₂, and in an earlier test by 38 in VN."}, "notes": ["The spectrum is that of independent particles, without local fields or spin–orbit coupling. The free electrons' damping isn't calculated, but taken as 0.1 eV. The transitions between bands are smeared by 0.1 eV, and their lifetimes, which would smooth peaks and dips, are left out.", "A reflectance is a flat surface's at normal incidence, and the colour is that of its mirror reflection in daylight. They and ε are means over polarisations. The film is free-standing and has that mean ε, and the sunlight is AM1.5G. The sphere is far smaller than the wavelength, and a value for a range is a mean over photon energy. The dip is the lowest clear local minimum from 390 to 750 nm, and its place is only rough.", "The lowest plasmon is taken as the first energy at which ε₁ rises through zero with an ε₂ under 2, or under 5 if that zero is sharp. The strongest peak of energy loss can lie far higher."], "values": {"unscreened_plasma_energy_of_free_electrons_eV": 2.61, "lowest_plasmon_eV": 6.52, "interband_onset_eV": null, "reflectance_percent": {"450 nm": 55, "550 nm": 58, "633 nm": 61, "650 nm": 62}, "permittivity_at_633_nm": {"ε1": -7.1, "ε2": 10}, "dip_in_reflectance": {"wavelength_nm": 470, "reflectance_percent": 52}, "interband_ε2": {"0.5 eV": 33, "0.75 eV": 37, "1 eV": 27, "1.25 eV": 23, "1.5 eV": 14, "2 eV": 9.8, "3 eV": 4.2, "5 eV": 2.5}, "plasmonic_quality_−ε1/ε2_at_633_nm": 0.68, "colour_CIELAB": {"L*": 80, "a*": 0, "b*": 2, "C*": 2}, "sunlight_absorbed_by_an_opaque_piece_percent": 41, "daylight_through_a_10_nm_film_percent": 42, "absorption_of_a_small_sphere_in_water_um2_per_um3": {"400 to 700 nm": 38, "700 to 1350 nm": 7.9}, "mean_interband_ε2_from_800_to_2500_nm": 27}, "structure": {"cell": {"a": 6.206}, "sites": [["Ba", "3c", 0, 0.5, 0.5], ["Ca", "1a", 0, 0, 0], ["Ni", "1b", 0.5, 0.5, 0.5]], "relaxed_in": "r²SCAN", "starting_structure": "a calculated one from the Alexandria database"}, "ground_state": {"method": "r²SCAN", "program": "dft", "energy_above_hull_meV_per_atom": 105, "magnetic_order": "none"}, "notes_on_the_results": {"notes": ["The mean ε₁ first rises through zero at 0.46 eV, but with an ε₂ of 39 that is too damped to count as a plasmon. The lowest zero that is sharp, or has little loss, is the plasmon at 6.52 eV.", "Up to 8 eV, the mean ε₂ of the transitions between bands has local peaks of 37 at 0.7 eV, 2.5 at 5.0 eV and 1.4 at 6.7 eV. It is already over 1 at 0.3 eV, the lowest energy that is looked at, so no onset is given. A clear window, in which it stays under 1 just above the plasmon, is looked for only where the plasmon lies under 5 eV.", "Between 0.5 and 5 eV, a small sphere of it in water absorbs with its most prominent peak at 3.24 eV, where its cross-section for each volume is 135 μm² per μm³ and ε is −3.2 + 2.5i. The sphere's plasmon needs ε₁ near −3.5 and a small ε₂."]}, "run_times": {"this_property": ["r²SCAN single point with independent-particle optics (5 atoms, 256 k-points, 117 bands, k·p interpolation between the k-points): 32 s on 4 vCPUs (AMD EPYC)."]}}